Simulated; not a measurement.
{"formula": "La3Ru4Si12", "space_group": "Cmce", "property": "relaxed structure and formation energy", "method": {"name": "r²SCAN", "program": "dft", "known_error": "On alloys and other crystals with few anions or none in our tests, it missed measured formation enthalpies by 0.05 eV per atom and volumes by 1.5% on average. Its competing phases and elements may have used any of our builds. Put on one zero, their energies agreed within 0.13 meV per atom in nine of ten, but about one magnetic run in fifty ended in another state."}, "notes": ["A learned potential took the relaxation's first steps, and DFT finished it. No distortion of lower symmetry was looked for, except any that an order of spins or orbitals brings, so the crystal may be unstable against one.", "The hull is built from a list of measured and predicted phases of these elements, in the same method. Most of those were relaxed by a learned potential and then loosely by DFT, which in a few left the potential's cell as it was.", "In our tests the cohesive energies of 22 transition metals missed by 0.4 eV per atom on average, and a compound carries its elements' errors in proportion.", "The states at the Fermi level are averaged over about 0.1 eV.", "A label such as La1 counts that element's sites, in the structure's order.", "The formation energy is relative to double hcp La, hcp Ru and diamond Si.", "Our list of phases has no other structure of this formula, so none was compared."], "structure": {"cell": {"a": 18.662, "b": 8.314, "c": 8.317}, "sites": [["La", "4a", 0, 0, 0], ["La", "8e", 0.25, 0.2464, 0.25], ["Ru", "8d", 0.1673, 0, 0], ["Ru", "8f", 0, 0.1251, 0.6251], ["Si", "8d", 0.2948, 0, 0], ["Si", "8f", 0, 0.1639, 0.3361], ["Si", "16g", 0.1167, 0.0038, 0.7241], ["Si", "16g", 0.1167, 0.2241, 0.5041]], "relaxed_in": "r²SCAN", "before_relaxation": {"source": "a guess, made by putting other elements into another crystal's structure, and relaxing or resizing it with learned potentials", "space_group": "Cmce", "cell": {"a": 18.598, "b": 8.305, "c": 8.306}, "sites": [["La", "4a", 0, 0, 0], ["La", "8e", 0.25, 0.2475, 0.25], ["Ru", "8d", 0.1657, 0, 0], ["Ru", "8f", 0, 0.1255, 0.6252], ["Si", "8d", 0.2928, 0, 0], ["Si", "8f", 0, 0.1634, 0.3364], ["Si", "16g", 0.1176, 0.0047, 0.7233], ["Si", "16g", 0.1176, 0.2231, 0.5038]]}}, "values": {"formation_energy_eV_per_atom": -0.612, "energy_above_hull_meV_per_atom": 65, "cohesive_energy_eV_per_atom": 5.51, "band_gap_eV": 0.0, "states_at_fermi_level_per_eV_per_atom": 0.24, "unenhanced_sommerfeld_coefficient_mJ_per_K2_per_mol_of_atoms": 0.57, "density_g_per_cm3": 5.96, "volume_Å3_per_atom": 16.98, "magnetic_order": "none", "dimensions_of_bonding": 3, "is_polar": false, "nearest_neighbours_Å": {"Ru–Si": 2.38, "La–Si": 3.04}, "neighbours": {"La1": "12 Si (4 at 3.11 and 8 at 3.16 Å) and 6 Ru (2 at 3.12 and 4 at 3.29 Å)", "La2": "12 Si at 3.04 to 3.27 Å and 4 Ru (2 at 3.30 and 2 at 3.34 Å)", "Ru1": "5 Si (1 at 2.38 and 4 at 2.48 Å) and 5 La (1 at 3.12, 2 at 3.30 and 2 at 3.34 Å)", "Ru2": "7 Si (2 at 2.42, 1 at 2.48 and 4 at 2.54 Å), 1 Ru at 2.94 Å and 2 La at 3.29 Å", "Si1": "1 Ru at 2.38 Å, 4 Si at 2.49 Å and 4 La (2 at 3.04 and 2 at 3.08 Å)", "Si2": "3 Ru (2 at 2.42 and 1 at 2.48 Å), 4 Si (2 at 2.63 and 2 at 2.64 Å) and 2 La at 3.11 Å", "Si3 and Si4": "2 Ru at 2.48 to 2.54 Å, 4 Si at 2.49 to 2.68 Å and 3 La at 3.16 to 3.27 Å [2 more Si at 3.24 to 3.25 Å]"}, "lowest_mixture_of_other_formulas": [{"formula": "RuSi2", "space_group": "Cmce", "share_of_atoms": 0.474, "formation_energy_eV_per_atom": -0.566, "structure_is_from": "the Materials Project"}, {"formula": "LaSi2", "space_group": "I4_1/amd", "share_of_atoms": 0.316, "formation_energy_eV_per_atom": -0.705, "structure_is_from": "the Materials Project"}, {"formula": "LaRuSi2", "space_group": "P2_1/m", "share_of_atoms": 0.21, "formation_energy_eV_per_atom": -0.882, "structure_is_from": "the Materials Project"}], "energy_above_that_mixture_meV_per_atom": 65}, "notes_on_the_results": {"notes": ["The relaxed crystal is itself among the listed phases, one built by analogy with a form of Tb₃Ru₄Si₁₂.", "No lower state came from starting with parallel or opposed spins."]}, "run_times": {"relaxation_and_ground_state": ["The learned potential PET-MAD, first guess at the structure, which DFT may not use (38 atoms): 12 s on 4 vCPUs (AMD EPYC).", "r²SCAN single point, 12 runs: from 14 s (38 atoms, 72 k-points, light settings) to 84 s (76 atoms, 36 k-points, spin-polarised, light settings) on 16 vCPUs (Intel Xeon), summing to 8.0 min.", "r²SCAN relaxation (38 atoms, 72 k-points, 6 steps): 37 s on 16 vCPUs (Intel Xeon).", "r²SCAN single point with band energies (38 atoms, 90 k-points, bands at 82 k-points): 1.8 min on 16 vCPUs (Intel Xeon).", "Together these used 2.8 vCPU-hours."]}}